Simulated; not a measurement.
{"formula": "W2SeS3", "space_group": "Pm", "property": "point defect", "of": {"defect": "S vacancy", "site": ["S", "1b", 0.3274, 0.5, 0.2443]}, "method": {"name": "r²SCAN+rVV10 supercell at one k-point, searched from several starting structures in PBEsol, corrected for its size, and set against HSE06's band edges", "program": "VASP 6.6.1, with our DFT code for the band edges and the permittivity, and pydefect 0.10.1 for the correction", "known_error": "Seven anion vacancies' levels were 0.6 eV from measured ones on average; formation energies were 0.5 eV off for Schottky and Frenkel pairs, nearly all in halides, and a like calculation of neutral oxygen vacancies was 0.8 eV off."}, "notes": ["The remaining notes are on the crystal's structure and ground state.", "The gap in r²SCAN+rVV10 is typically 20 to 30% too narrow, by our tests.", "With spin–orbit coupling a gap in r²SCAN+rVV10 is usually too narrow, so it needn't be nearer the real one than the gap without."], "caution": "Some of these results are doubtful; see the notes after them.", "structure": {"cell": {"a": 5.544, "b": 3.204, "c": 7.343, "beta": 120.31}, "sites": [["W", "1a", 0, 0, 0], ["W", "1b", 0.4943, 0.5, 0.9994], ["Se", "1a", 0.8442, 0, 0.2696], ["S", "1a", 0.5032, 0, 0.758], ["S", "1b", -0.0016, 0.5, 0.7539], ["S", "1b", 0.3274, 0.5, 0.2443]], "relaxed_in": "r²SCAN+rVV10", "starting_structure": "a calculated one from the Open Quantum Materials Database"}, "values": {"host_band_gap_eV": 1.54, "stable_charges": [0, -1], "transition_levels": [{"charges": "0/-1", "above_valence_band_eV": 1.02, "below_conduction_band_eV": 0.52}], "formation_energy_with_fermi_level_at_valence_band_top_eV": {"0": 1.85, "-1": 2.87, "-2": 4.45}, "formation_energy_with_fermi_level_in_mid_gap_eV": 1.85, "growth_for_these_energies": {"favours_the_defect": "most", "chemical_potentials_from_elements_at_0_K_eV": {"S": -1.38}, "in_equilibrium_with": ["elemental W", "solid WSe₂ from the Materials Project"]}, "opposite_growth": {"chemical_potentials_from_elements_at_0_K_eV": {"S": -0.45}, "in_equilibrium_with": ["elemental Se", "solid WS₂ from the Materials Project"], "adds_to_formation_energy_eV": 0.92}, "unpaired_electrons": {"0": 0, "-1": 1}, "capture_of_a_carrier": {"charge_before": -1, "captures": "hole", "zero_phonon_line_eV": 1.02, "relaxation_energy_eV": 0.1, "mean_phonon_energy_meV": 20, "huang_rhys_factor": 4.9, "classical_barrier_to_nonradiative_capture_eV": 2.16, "emission_peak_if_radiative_eV": 0.92, "emission_width_at_300_K_eV": 0.17}}, "ground_state": {"method": "r²SCAN+rVV10", "program": "our DFT code", "energy_above_hull_meV_per_atom": 3, "magnetic_order": "none"}, "notes_on_the_results": {"notes": ["Charges from +2 to −2 were calculated, in a supercell of 48 atoms whose images lie 9.7 Å apart. There, at one mean-value k-point, away from Γ, VASP relaxed eleven defect structures with PBEsol, and then, with r²SCAN+rVV10, the best at each charge that the defect held. A relaxation stops, often at its first step in the second functional, once it is predicted to gain under 4 meV more in the first or 8 meV in the second, and that gain is counted. One that runs out of steps may have up to 50 meV left. The size correction (after Kumagai and Oba) uses a static permittivity of 5.7 to 13.7 by axis. Of three sites it is on the one that is lowest at a charge of +2, by 0.01 and 0.13 eV in PBEsol. Its other charges were started only there, and on another site its levels may differ.", "Aligned by the mean electrostatic potential, HSE06's valence-band top lies 0.22 eV below r²SCAN+rVV10's, and its conduction-band bottom 0.18 eV above r²SCAN+rVV10's, whose gap is 1.13 eV with the supercell's settings. These values leave out spin–orbit coupling, which narrows the ground state's gap by 0.13 eV. Unless it is said below, a deep level stays put while those edges move, so its depth changes by that edge's shift.", "At a charge of 0, its 3 nearest W (at first 2.41 Å away) move by under 0.05 Å on average. At a charge of −1, with one unpaired electron and 76% of the atoms' spin on two W, its 3 nearest W (at first 2.41 Å away) move by under 0.05 Å on average.", "These energies put the crystal 3 meV per atom above its competing phases of other formulas, which is within the functional's error, so it is taken as level with them, which narrows the chemical potentials' range or fixes them.", "At a charge of −1 the defect can capture a hole from the valence-band top, which frees 1.02 eV. The atoms then move, by 1.9 amu^½ Å in mass-weighted distance, and give 0.10 eV to phonons, so the emission peaks at 0.92 eV. By the forces that set off that motion, the phonons' mean energy is 20 meV, and so the Huang–Rhys factor is 4.9. That makes the band 0.10 eV wide at half its height in the cold, and 0.17 eV at 300 K. The two states' parabolas cross 2.2 eV up, which is the classical barrier to capture without light. Any error in HSE06's gap passes into these energies. Stiff modes rule the phonons' mean energy, so the Huang–Rhys factor is a lower bound. In our tests in GaN, this method's emission peaks were 0.15 to 0.9 eV too low.", "The remaining notes are on the crystal's structure and ground state.", "The crystal's relaxation moved far from the starting structure."]}, "run_times": {"this_property": ["Our DFT code, r²SCAN single point, 2 runs (6 atoms): 7 s (72 k-points) and 13 s (320 k-points) on 4 vCPUs (AMD EPYC).", "Our DFT code, r²SCAN single point with band energies, 3 runs (6 atoms): from 6 s (180 k-points, bands at 4 k-points) to 18 s (72 k-points, bands at 165 k-points) on 4 vCPUs (AMD EPYC), summing to 33 s.", "Our DFT code, HSE06 single point with band energies (6 atoms, 144 k-points, bands at 3 k-points): 67 s on 16 vCPUs (AMD EPYC).", "Our DFT code, r²SCAN DFPT Γ-point phonons, permittivity and Born charges with their ground state (6 atoms, 140 k-points, further k-points of its own for the field's response): 30 s on 16 vCPUs (AMD EPYC).", "pydefect, finite-size charge corrections, 12 runs: 2 to 3 s each on 4 vCPUs (Intel Xeon), summing to 27 s.", "Its runs, timed or not, include those on the perfect crystal, and any on an element, but not those behind its hull of competing phases."]}}